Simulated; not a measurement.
{"formula": "Rb2TiF6", "space_group": "P6_3mc", "property": "electric field gradients and quadrupole couplings", "method": {"name": "r²SCAN", "program": "dft", "known_error": "In our tests on 74 crystals, 83 quadrupole couplings of various elements lay typically 10% from the measured ones, and within 25% four times in five, though small ones can be far off."}, "notes": ["The gradients are for atoms at rest. Vzz is the tensor's principal value of largest size. A coupling is the size of eQVzz/h, for the isotope's tabulated quadrupole moment Q (Stone, IAEA, INDC(NDS)-0833, 2021). A site's number counts its element's sites in the structure's order.", "The remaining notes are on the crystal's structure and ground state.", "The gap of a halide in r²SCAN is typically 25 to 35% too narrow, by our tests."], "values": {"sites": {"Rb1": {"Vzz_1e21_V_per_m2": 0.7, "asymmetry": 0.0, "isotope": "87Rb", "quadrupole_coupling_size_MHz": 2.27, "highest_NQR_line_MHz": 1.14}, "Rb2": {"Vzz_1e21_V_per_m2": -0.94, "asymmetry": 0.0, "isotope": "87Rb", "quadrupole_coupling_size_MHz": 3.04, "highest_NQR_line_MHz": 1.52}, "Ti": {"Vzz_1e21_V_per_m2": 0.71, "asymmetry": 0.0, "Vzz_axis": "along c", "isotope": "49Ti", "quadrupole_coupling_size_MHz": 4.26, "highest_NQR_line_MHz": 0.913}, "F1": {"Vzz_1e21_V_per_m2": 4.09, "asymmetry": 0.27}, "F2": {"Vzz_1e21_V_per_m2": 3.85, "asymmetry": 0.06}}}, "structure": {"cell": {"a": 5.999, "c": 9.617}, "sites": [["Rb", "2a", 0, 0, 0], ["Rb", "2b", "1/3", "2/3", 0.2256], ["Ti", "2b", "1/3", "2/3", 0.8399], ["F", "6c", 0.1818, 0.8182, 0.7347], ["F", "6c", 0.4787, 0.5213, 0.9556]], "relaxed_in": "r²SCAN", "starting_structure": "a calculated one from the Materials Cloud three-dimensional crystals database, as copied in the data set Massive Atomic Diversity"}, "ground_state": {"method": "r²SCAN", "program": "dft", "energy_above_hull_meV_per_atom": 8, "magnetic_order": "none"}, "notes_on_the_results": {"notes": ["The remaining notes are on the crystal's structure and ground state.", "The crystal lies 8 meV per atom above another structure of this formula, one built by analogy with a form of Rb₂HfF₆, in space group P-3m1."]}, "run_times": {"this_property": ["r²SCAN single point with electric field gradients (18 atoms, 196 k-points): 22 s on 4 vCPUs (AMD EPYC)."]}}